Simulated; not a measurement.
{"formula": "Mn3Fe(PO4)4", "space_group": "Cm", "property": "electric field gradients and quadrupole couplings", "method": {"name": "r²SCAN+U (U = 1.7 eV on Mn and 2.5 eV on Fe)", "program": "dft", "known_error": "In our tests on 74 crystals, none a known magnet or with a U, 83 quadrupole couplings lay typically 10% from the measured ones, but small ones can be far off, and in four salts with nearly degenerate d orbitals Fe's Mössbauer splittings were mostly 1.6 to 3 times too large."}, "notes": ["The gradients are for atoms at rest. Vzz is the tensor's principal value of largest size. A coupling is the size of eQVzz/h, for the isotope's tabulated quadrupole moment Q (Stone, IAEA, INDC(NDS)-0833, 2021). A site's number counts its element's sites in the structure's order.", "The gradients are those of the magnetic state, whose order, uneven filling of the orbitals or slight distortion can give a site a gradient or an asymmetry that the structure's symmetry forbids. Where it makes a site's atoms differ, the largest is given. An NQR line leaves out the hyperfine field of that order, which would split it.", "The remaining notes are on the crystal's structure and ground state.", "In our tests on oxides, the gap in r²SCAN with a U missed measured ones by 0.5 eV on average, and was about as often too wide as too narrow.", "r²SCAN+U can choose the wrong magnetic order, or give one to a crystal that really has none."], "caution": "Some of these results are doubtful; see the notes after them.", "structure": {"cell": {"a": 19.414, "b": 11.803, "c": 4.804, "beta": 90.03}, "sites": [["Mn", "2a", 0, 0, 0], ["Mn", "2a", 0.2485, 0, 0.3326], ["Mn", "4b", 0.0347, 0.2509, 0.501], ["Mn", "4b", 0.2848, 0.2493, 0.8397], ["Fe", "2a", 0.5038, 0, 0.9809], ["Fe", "2a", 0.7548, 0, 0.3661], ["P", "2a", 0.0939, 0, 0.5208], ["P", "2a", 0.343, 0, 0.813], ["P", "2a", 0.5961, 0, 0.5304], ["P", "2a", 0.8469, 0, 0.8185], ["P", "4b", 0.191, 0.2527, 0.3194], ["P", "4b", 0.4411, 0.2483, 0.0218], ["O", "2a", 0.0814, 0, 0.2063], ["O", "2a", 0.1716, 0, 0.5695], ["O", "2a", 0.3296, 0, 0.1274], ["O", "2a", 0.4201, 0, 0.7646], ["O", "2a", 0.5832, 0, 0.2205], ["O", "2a", 0.6726, 0, 0.5919], ["O", "2a", 0.835, 0, 0.1287], ["O", "2a", 0.924, 0, 0.7579], ["O", "4b", 0.0591, 0.102, 0.6675], ["O", "4b", 0.0589, 0.3994, 0.68], ["O", "4b", 0.1131, 0.2532, 0.2715], ["O", "4b", 0.2034, 0.2517, 0.6344], ["O", "4b", 0.2253, 0.1506, 0.1715], ["O", "4b", 0.2265, 0.3548, 0.176], ["O", "4b", 0.3075, 0.102, 0.6677], ["O", "4b", 0.3104, 0.3994, 0.6672], ["O", "4b", 0.3632, 0.2489, 0.0694], ["O", "4b", 0.4534, 0.2489, 0.7066], ["O", "4b", 0.476, 0.1465, 0.1681], ["O", "4b", 0.476, 0.3506, 0.1669]], "relaxed_in": "r²SCAN+U (U = 1.7 eV on Mn and 2.5 eV on Fe)", "starting_structure": "a calculated one from the Materials Project"}, "values": {"sites": {"Mn1": {"Vzz_1e21_V_per_m2": 2.27, "asymmetry": 0.85, "Vzz_axis": "towards a neighbouring O", "isotope": "55Mn", "quadrupole_coupling_size_MHz": 18.1, "highest_NQR_line_MHz": 4.91}, "Mn2": {"Vzz_1e21_V_per_m2": -1.9, "asymmetry": 0.96, "Vzz_axis": "along b", "isotope": "55Mn", "quadrupole_coupling_size_MHz": 15.2, "highest_NQR_line_MHz": 4.04}, "Mn3": {"Vzz_1e21_V_per_m2": 2.31, "asymmetry": 0.7, "Vzz_axis": "towards a neighbouring O", "isotope": "55Mn", "quadrupole_coupling_size_MHz": 18.4, "highest_NQR_line_MHz": 5.13}, "Mn4": {"Vzz_1e21_V_per_m2": 2.18, "asymmetry": 0.79, "Vzz_axis": "towards a neighbouring O", "isotope": "55Mn", "quadrupole_coupling_size_MHz": 17.4, "highest_NQR_line_MHz": 4.77}, "Fe1": {"Vzz_1e21_V_per_m2": 7.43, "asymmetry": 0.96}, "Fe2": {"Vzz_1e21_V_per_m2": 7.29, "asymmetry": 0.94}, "P1": {"Vzz_1e21_V_per_m2": -0.93, "asymmetry": 0.1}, "P2": {"Vzz_1e21_V_per_m2": -1.6, "asymmetry": 0.1}, "P3": {"Vzz_1e21_V_per_m2": 2.2, "asymmetry": 0.86}, "P4": {"Vzz_1e21_V_per_m2": 1.78, "asymmetry": 0.46}, "P5": {"Vzz_1e21_V_per_m2": -0.83, "asymmetry": 0.19}, "P6": {"Vzz_1e21_V_per_m2": -0.83, "asymmetry": 0.4}, "O1": {"Vzz_1e21_V_per_m2": 9.87, "asymmetry": 0.6, "isotope": "17O", "quadrupole_coupling_size_MHz": 6.11, "highest_NQR_line_MHz": 1.73}, "O2": {"Vzz_1e21_V_per_m2": 10.1, "asymmetry": 0.45, "isotope": "17O", "quadrupole_coupling_size_MHz": 6.28, "highest_NQR_line_MHz": 1.82}, "O3": {"Vzz_1e21_V_per_m2": 10.1, "asymmetry": 0.58, "isotope": "17O", "quadrupole_coupling_size_MHz": 6.23, "highest_NQR_line_MHz": 1.76}, "O4": {"Vzz_1e21_V_per_m2": 9.59, "asymmetry": 0.23, "isotope": "17O", "quadrupole_coupling_size_MHz": 5.93, "highest_NQR_line_MHz": 1.76}, "O5": {"Vzz_1e21_V_per_m2": 9.28, "asymmetry": 0.26, "isotope": "17O", "quadrupole_coupling_size_MHz": 5.74, "highest_NQR_line_MHz": 1.7}, "O6": {"Vzz_1e21_V_per_m2": 9.35, "asymmetry": 0.17, "isotope": "17O", "quadrupole_coupling_size_MHz": 5.79, "highest_NQR_line_MHz": 1.73}, "O7": {"Vzz_1e21_V_per_m2": 9.13, "asymmetry": 0.28, "isotope": "17O", "quadrupole_coupling_size_MHz": 5.65, "highest_NQR_line_MHz": 1.67}, "O8": {"Vzz_1e21_V_per_m2": 9.95, "asymmetry": 0.41, "isotope": "17O", "quadrupole_coupling_size_MHz": 6.16, "highest_NQR_line_MHz": 1.79}, "O9": {"Vzz_1e21_V_per_m2": 8.69, "asymmetry": 0.86, "isotope": "17O", "quadrupole_coupling_size_MHz": 5.38, "highest_NQR_line_MHz": 1.46}, "O10": {"Vzz_1e21_V_per_m2": -8.52, "asymmetry": 0.84, "isotope": "17O", "quadrupole_coupling_size_MHz": 5.27, "highest_NQR_line_MHz": 1.43}, "O11": {"Vzz_1e21_V_per_m2": 10.4, "asymmetry": 0.41, "isotope": "17O", "quadrupole_coupling_size_MHz": 6.46, "highest_NQR_line_MHz": 1.88}, "O12": {"Vzz_1e21_V_per_m2": 10.0, "asymmetry": 0.6, "isotope": "17O", "quadrupole_coupling_size_MHz": 6.2, "highest_NQR_line_MHz": 1.75}, "O13": {"Vzz_1e21_V_per_m2": 8.61, "asymmetry": 0.85, "isotope": "17O", "quadrupole_coupling_size_MHz": 5.33, "highest_NQR_line_MHz": 1.44}, "O14": {"Vzz_1e21_V_per_m2": 8.34, "asymmetry": 0.78, "isotope": "17O", "quadrupole_coupling_size_MHz": 5.17, "highest_NQR_line_MHz": 1.42}, "O15": {"Vzz_1e21_V_per_m2": 8.64, "asymmetry": 0.92, "isotope": "17O", "quadrupole_coupling_size_MHz": 5.35, "highest_NQR_line_MHz": 1.43}, "O16": {"Vzz_1e21_V_per_m2": -8.34, "asymmetry": 0.91, "isotope": "17O", "quadrupole_coupling_size_MHz": 5.16, "highest_NQR_line_MHz": 1.39}, "O17": {"Vzz_1e21_V_per_m2": 10.4, "asymmetry": 0.41, "isotope": "17O", "quadrupole_coupling_size_MHz": 6.45, "highest_NQR_line_MHz": 1.87}, "O18": {"Vzz_1e21_V_per_m2": 10.1, "asymmetry": 0.6, "isotope": "17O", "quadrupole_coupling_size_MHz": 6.22, "highest_NQR_line_MHz": 1.76}, "O19": {"Vzz_1e21_V_per_m2": 8.32, "asymmetry": 0.8, "isotope": "17O", "quadrupole_coupling_size_MHz": 5.15, "highest_NQR_line_MHz": 1.41}, "O20": {"Vzz_1e21_V_per_m2": 8.56, "asymmetry": 0.85, "isotope": "17O", "quadrupole_coupling_size_MHz": 5.3, "highest_NQR_line_MHz": 1.44}}}, "ground_state": {"method": "r²SCAN+U", "program": "dft", "energy_above_hull_meV_per_atom": 13, "magnetic_order": "ferrimagnetic", "kind_of_order_is_decided_in_this_method": false}, "notes_on_the_results": {"notes": ["By Löwdin's projections, Mn1's d orbitals hold 4.95 electrons, and dxy + dx²−y² − (dxz + dyz)/2 − dz² is +0.41, with z along the axis of Vzz; Mn3's d orbitals hold 4.95 electrons, and dxy + dx²−y² − (dxz + dyz)/2 − dz² is +0.41, with z along the axis of Vzz; Mn4's d orbitals hold 4.95 electrons, and dxy + dx²−y² − (dxz + dyz)/2 − dz² is +0.41, with z along the axis of Vzz. These counts move charge from anions to cations, so they compare only between sites with like neighbours, and to about 0.03 electron. A positive imbalance makes Vzz more positive, but uneven p orbitals, which aren't counted, often outweigh it.", "Where the asymmetry is near 1, Vzz's sign and axis say little.", "The remaining notes are on the crystal's structure and ground state.", "The magnetic order is undecided, since the lowest states are too close to rank with confidence. Its opposed Mn and Fe moments are equal, as in an antiferromagnet, and it counts as ferrimagnetic only because no symmetry relates their sites.", "In rougher runs, whose k-points may differ, another magnetic order lies only 1.8 meV per Mn or Fe atom above the one that is given, and has a gap in r²SCAN+U that is about 0.4 eV narrower.", "The electrons with a U may settle in several states, and this is the lowest that a search found in this cell."]}, "run_times": {"this_property": ["r²SCAN+U single point with electric field gradients (48 atoms, 64 k-points, spin-polarised): 2.0 min on 16 vCPUs (AMD EPYC).", "r²SCAN+U single point (48 atoms, 64 k-points, spin-polarised): 2.5 min on 16 vCPUs (AMD EPYC).", "Together these used 73 vCPU-minutes."]}}